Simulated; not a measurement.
{"what": "the Cl 2p, Si 2p, In 3d and O 1s XPS lines at a defect", "defect": "a vacancy of O", "passivant": "Cl", "place": "0.8 Å into the amorphous InGaZnO₄ from interface 1, amorphous InGaZnO₄ under amorphous SiO₂", "stack": "amorphous SiO₂ on amorphous InGaZnO₄", "model": "The clean cell has 245 atoms and is 11.0 × 11.0 Å in the plane. It repeats 14 Å of amorphous InGaZnO₄ and 12 Å of amorphous SiO₂, with no vacuum. The periodic stack has 14 Å of amorphous InGaZnO₄ and 12 Å of amorphous SiO₂, with two abrupt interfaces and no hydrogen. Both glasses were melted and quenched together, with walls to keep their cations from mixing, on the learned potential NEP89, and then annealed on the learned potential PET-MAD, while a restraint kept the layers from polarising along the normal. This one was chosen from 8 that r²SCAN relaxed, by their energies, gaps, built-in fields and odd coordinations. r²SCAN aged it by keeping whichever of 644 local disturbances lowered it, and relaxed its atoms and its period at a fixed area. The disorder of so small a cell leaves a built-in field of about 0.6 V/nm in the amorphous SiO₂, in r²SCAN. It is one model of many possible local structures.", "method": "XPS binding energies by ΔSCF in VASP 6.6.1, with plane waves to 420 eV and PAW potentials, in the screened hybrid HSE06, the meta-GGA r²SCAN and the GGA PBEsol, each self-consistent. A binding energy is the total energy with one core electron taken from one atom, less the ground state's, with the atoms held. The valence electrons relax about the hole. The hole is spherical and has no spin, and the other core electrons are frozen, so there are no multiplets, spin–orbit splittings, satellites or widths. The structures were relaxed beforehand in our DFT code's HSE06. The runs have the one k-point (¼, ¼, ¼). The electron leaves the cell, and the hole's periodic images are removed by this study's own solution of Komsa and Pasquarello's model, with the layers' calculated optical permittivities. That leaves a lone hole at its nearest interface, with the thick layer on each side going on for ever, and with any layer of under 8.5 Å between them as it is. No layer has free carriers. The defect has the lowest form that a search found near its site, from starts that were built by rule or proposed by learned potentials. It's named as it was built, and its bonds show what it became. Only a few of the added and near atoms have a hole. Most near ones were picked for a bond to an added atom or for the largest change of their potential in our DFT code, so they aren't typical. Each charge has the spin that a search for lower electronic states found in our DFT code, and keeps it with the hole. Of the charges that stayed at the defect, those given are up to three that HSE06 has lowest as the Fermi level crosses the upper half of the gap of amorphous InGaZnO₄, with the one at its top, and the neutral one of a bare O vacancy. None under −4 was tried, and those over +4 only for some impurities and added protons. The defect's own images are removed by that model too, with static permittivities, and its cell is lined up with the clean stack at the far atoms. The PAW files are Cl_GW, Ga_d, In_d, O, Si_GW and Zn. VASP's warning from BRMIX comes once, as a charged cell's run starts from neutral atoms' densities, and is harmless there. Where mixing didn't settle, a run went on by direct minimisation, and any error from FEXCP is that first try's.", "known_errors": "Against measurements, this study's HSE06 values (r²SCAN's at metals) were off on average by 0.32 eV (28.4%) in 55 shifts of atoms at interfaces or defects (with the right sign in 50 of the 51 of 0.3 eV or more), 0.33 eV (12.1%) in 16 shifts between layers (with the right sign in 16 of the 16 of 0.3 eV or more) and 0.42 eV (42% of a typical shift of 1 eV) in 38 lines counted from another element's or from a metal's Fermi level. Our marks are 25% with nine right signs in ten for each of the first two groups, and 0.5 eV for the third. By those, the first misses. Without GeO₂'s values, whose miss led us to change Ge's PAW file, the first group was 0.29 eV (26.6%) off, and the first misses. 49 more measured values have no calculated one. A measured peak's assignment to a bonding is itself often inferred, and some were measured on another shell, as Ga's and Ge's 3d. Of the shifts in the first two groups, Si's 36 were 0.20 eV (10.8%) off; In's 2 were 0.20 eV (41%) off, too small; O's 12 were 0.50 eV (32.1%) off. As a test of the frozen core, HSE06's shifts between gas molecules were set against all-electron ΔSCF in PySCF: Cl 2p was, on average over 2 shifts, 0.04 eV (4%) too large; Si 2p was, on average over 5 shifts, 0.26 eV (12%) too large; In 3d was, in one shift, within 0.01 eV (1%); O 1s was, on average over 15 shifts, 0.02 eV (1%) off. In r²SCAN, a cell of twice the area moved six shifts in three clean stacks by up to 0.04 eV (4% of a shift of 1 eV), and a 4 × 4 mesh of k-points by up to 0.01. A shift between two layers includes this model's interface dipole. Its error can only be judged from the band offsets, which have the functional's own error too. In our DFT code's HSE06 its barrier for holes from amorphous InGaZnO₄ into amorphous SiO₂, as a mean over its interfaces, is 0.81 eV (51%) under one laboratory's measurement. Over this study's defects the size checks average 0.02, 0.03 and 0.07 eV at charges 0, ±1 and ±2 (about 9, 3 and 6% of the initial-state changes), though far-reaching forms have none. At ±3 and ±4, where few have one, the correction for the defect's images averages 0.4 eV (25%). No higher charge has one, so those are the least sure. ", "notes": ["With the defect in charge +1, 4 bonds beyond the defect's own atoms have formed or broken, so the changes include a rearrangement of the stack."], "conventions": "A shift is positive where the binding energy is higher, and counts from a layer's mean line in the clean stack: Si 2p from that of the amorphous SiO₂ and In 3d and O 1s from that of the amorphous InGaZnO₄. A mean line is that of the layer's regular inner atoms, with their mean initial state and the mean screening of up to three of them. A shift's initial-state part is that of the core's Kohn–Sham level in the ground state, and its final-state part is the rest, which comes from how the hole is screened. Each binding energy is calculated as a difference from the same line in a gas, and put on an absolute scale by the measured Cl 2p₃/₂ at 207.22 eV in HCl (as given in Jolly, Lawrence Berkeley Laboratory report LBL-2565, 1974, on an old scale that is probably about 0.2 eV low), Si 2p at 107.3 eV in SiH₄ (as given in Ozaki, arXiv:1607.05544, 2016) and O 1s at 539.9 eV in H₂O (as given in Huang, J. Chem. Theory Comput., 20, 7990, 2024). A shift uses no measured value. The valence edge of amorphous InGaZnO₄ is its bulk's, at the layer's middle in the clean stack, in each functional's own bands, and a crystal's includes spin–orbit coupling. Its distance from this cell's last filled level is our DFT code's, with r²SCAN's for PBEsol. A measurement from the Fermi level is higher by that level's height over the edge. An IAO charge is an atom's charge in our DFT code's intrinsic atomic orbitals, in HSE06, without the hole. Atoms keep their numbers in the clean stack. A depth counts from the plane that divides two layers, which an interface's own atoms can lie on either side of. Interface 1 is amorphous InGaZnO₄ under amorphous SiO₂. Interface 2 is amorphous InGaZnO₄ over amorphous SiO₂. Added atoms follow the last. A change is an atom's binding energy with the defect, less its own in the clean stack. Places in Å count from the defect's centre, with z across the layers.", "mean_lines_of_the_clean_stack": [{"line": "In 3d", "layer": "amorphous InGaZnO₄", "inner_atoms": 8, "of_which_a_hole_counts_in_the_mean": 3, "shift_eV": "the zero", "In 3d binding energy from the valence edge of amorphous InGaZnO₄, less that of gaseous InCl₃ from the vacuum, eV": {"HSE06": -11.27, "r²SCAN": -10.46, "PBEsol": -10.17}, "standard_deviation_of_their_initial_state_shifts_in_PBEsol_eV": 0.14, "slope_of_the_layer's_initial_state_shifts_along_z_in_PBEsol_eV_per_nm": -0.1, "part of the line that is screening by the other layers, in the continuum model, eV": 0.06}, {"line": "O 1s", "layer": "amorphous InGaZnO₄", "inner_atoms": 48, "of_which_a_hole_counts_in_the_mean": 3, "shift_eV": "the zero", "O 1s binding energy from the valence edge of amorphous InGaZnO₄, eV": {"HSE06": 527.8, "r²SCAN": 528.65, "PBEsol": 529.04}, "standard_deviation_of_their_initial_state_shifts_in_PBEsol_eV": 0.29, "slope_of_the_layer's_initial_state_shifts_along_z_in_PBEsol_eV_per_nm": -0.1, "part of the line that is screening by the other layers, in the continuum model, eV": 0.04}, {"line": "Si 2p", "layer": "amorphous SiO₂", "inner_atoms": 19, "of_which_a_hole_counts_in_the_mean": 3, "shift_eV": "the zero", "Si 2p binding energy from the valence edge of amorphous InGaZnO₄, eV": {"HSE06": 100.33, "r²SCAN": 101.15, "PBEsol": 101.21}, "standard_deviation_of_their_initial_state_shifts_in_PBEsol_eV": 0.23, "slope_of_the_layer's_initial_state_shifts_along_z_in_PBEsol_eV_per_nm": 0.53, "part of the line that is screening by the other layers, in the continuum model, eV": -0.11}, {"line": "O 1s", "layer": "amorphous SiO₂", "inner_atoms": 37, "of_which_a_hole_counts_in_the_mean": 3, "shift_eV": {"HSE06": 1.6, "r²SCAN": 1.64, "PBEsol": 1.53}, "O 1s binding energy from the valence edge of amorphous InGaZnO₄, eV": {"HSE06": 529.41, "r²SCAN": 530.29, "PBEsol": 530.57}, "standard_deviation_of_their_initial_state_shifts_in_PBEsol_eV": 0.22, "slope_of_the_layer's_initial_state_shifts_along_z_in_PBEsol_eV_per_nm": 0.53, "part of the line that is screening by the other layers, in the continuum model, eV": -0.09}], "the_same_atoms_in_the_clean_stack": [{"atom": "Si147", "place": "0.1 Å into the amorphous SiO₂ from interface 1", "bonds_angstrom": {"O135": 1.616, "O66": 1.627, "O223": 1.654, "O176": 1.667}, "iao_charge": 1.73, "Si 2p shift, eV": {"r²SCAN": -0.6}, "parts_of_PBEsol's_shift_eV": {"initial_state": -0.07, "final_state": -0.54}}, {"atom": "In30", "place": "0.1 Å into the amorphous SiO₂ from interface 1", "bonds_angstrom": {"O107": 1.995, "O127": 2.078, "O123": 2.137, "O176": 2.194, "O202": 2.325}, "iao_charge": 1.3, "In 3d shift, eV": {"HSE06": 0.06, "r²SCAN": 0.06, "PBEsol": 0.05}, "parts_of_PBEsol's_shift_eV": {"initial_state": -0.22, "final_state": 0.27}}, {"atom": "O135", "place": "1.6 Å into the amorphous SiO₂ from interface 1", "bonds_angstrom": {"Si147": 1.616, "Si162": 1.623}, "bond_angles_degrees": [160], "iao_charge": -0.91, "O 1s shift, eV": {"HSE06": 1.35, "r²SCAN": 1.4, "PBEsol": 1.27}, "parts_of_PBEsol's_shift_eV": {"initial_state": -0.31, "final_state": 1.58}}], "with_the_defect": [{"charge": "+1", "net_spin_moment_mu_B": 0, "Fermi levels at which our DFT code's HSE06 has it lowest of the charges that stayed at the defect, in eV over the valence edge of amorphous InGaZnO₄ where that layer comes nearest, in a gap of 2.62 eV": [0.4, 2.62], "place": "0.6 Å into the amorphous InGaZnO₄ from interface 1", "new_bonds_angstrom": {"Ga11–Cl246": 2.57, "In30–O184": 2.21, "Zn54–O108": 2.18, "Si147–Cl246": 2.14}, "broken_bonds_angstrom": {"In25–O184": 2.77, "Zn54–O61": 2.97}, "atoms_with_a_hole": [{"atom": "Cl246", "which": "added", "place": "0.6 Å into the amorphous InGaZnO₄ from interface 1", "bonds_angstrom": {"Si147": 2.137, "Ga11": 2.57}, "bond_angles_degrees": [112], "iao_charge": -0.17, "Cl 2p₃/₂ binding energy from the valence edge of amorphous InGaZnO₄, eV": {"HSE06": 197.22, "r²SCAN": 198.02, "PBEsol": 198.18}}, {"atom": "Si147", "which": "bonded to the added Cl", "place": "0.3 Å into the amorphous SiO₂ from interface 1", "bonds_angstrom": {"O135": 1.588, "O66": 1.607, "O223": 1.62, "Cl246": 2.137}, "iao_charge": 1.65, "Si 2p shift, eV": {"r²SCAN": 0.06, "PBEsol": -0.01}, "parts_of_PBEsol's_shift_eV": {"initial_state": 0.63, "final_state": -0.64}, "change_eV": {"HSE06": 0.71, "r²SCAN": 0.66}, "parts_of_PBEsol's_change_eV": {"initial_state": 0.7, "final_state": -0.09}}, {"atom": "In30", "which": "2.9 Å from the defect's centre", "place": "0.5 Å into the amorphous SiO₂ from interface 1", "bonds_angstrom": {"O107": 1.988, "O127": 2.071, "O184": 2.21, "O123": 2.245, "O202": 2.339}, "iao_charge": 1.28, "In 3d shift, eV": {"HSE06": 0.5, "r²SCAN": 0.5, "PBEsol": 0.43}, "parts_of_PBEsol's_shift_eV": {"initial_state": 0.19, "final_state": 0.24}, "change_eV": {"HSE06": 0.45, "r²SCAN": 0.44, "PBEsol": 0.38}, "parts_of_PBEsol's_change_eV": {"initial_state": 0.41, "final_state": -0.03}}, {"atom": "O135", "which": "2.9 Å from the defect's centre", "place": "1.8 Å into the amorphous SiO₂ from interface 1", "bonds_angstrom": {"Si147": 1.588, "Si162": 1.63}, "bond_angles_degrees": [158], "iao_charge": -0.9, "O 1s shift, eV": {"HSE06": 1.9, "r²SCAN": 1.93, "PBEsol": 1.77}, "parts_of_PBEsol's_shift_eV": {"initial_state": 0.2, "final_state": 1.57}, "change_eV": {"HSE06": 0.55, "r²SCAN": 0.53, "PBEsol": 0.49}, "parts_of_PBEsol's_change_eV": {"initial_state": 0.51, "final_state": -0.02}}], "near_atoms_angstrom": {"Cl246": [0.0, 0.0, 0.0], "Si147": [-1.94, -0.04, 0.89], "Ga11": [0.04, 1.32, -2.2], "O223": [-2.48, -1.44, 0.3], "O107": [1.66, -0.35, 2.34], "O135": [-1.58, 0.03, 2.44], "In30": [1.9, -1.91, 1.13], "O66": [-2.68, 1.24, 0.25], "O178": [-1.36, 0.09, -2.64], "O61": [1.48, 0.37, -2.66], "O65": [-0.08, 2.89, -1.19], "O194": [1.92, 2.14, 1.22], "Zn41": [-2.47, -1.22, -1.66], "O123": [3.13, -1.15], "O202": [1.1, -3.13, -0.69], "Si149": [2.27, 1.1, 2.45], "Zn49": [0.03, -1.39, -3.4]}, "PBEsol's initial-state changes of the near atoms' lines, with no hole, eV": {"Si147 2p": 0.7, "Ga11 2p": 0.16, "O223 1s": 0.35, "O107 1s": 0.46, "O135 1s": 0.51, "In30 3d": 0.41, "O66 1s": 0.37, "O178 1s": 0.33, "O61 1s": -0.1, "O65 1s": 0.26, "O194 1s": 0.33, "Zn41 2p": 0.29, "O123 1s": 0.28, "O202 1s": 0.06, "Si149 2p": 0.37, "Zn49 2p": 0.13}}], "agreement_of_the_functionals_on_the_changes": {"margin": 0.1, "all methods": {"on_each_atom's_sign": {"agree": 3, "disagree": 0}, "on_each_pair's_order": {"agree": 2, "disagree": 0, "too_close_to_tell": 1}}, "r²SCAN against HSE06": {"on_each_atom's_sign": {"agree": 3, "disagree": 0}, "on_each_pair's_order": {"agree": 2, "disagree": 0, "too_close_to_tell": 1}, "mean_difference": -0.0267, "mean_absolute_difference_as_percent_of_the_mean_size": 4.7, "mean_absolute_difference_in_changes_between_atoms_as_percent_of_their_mean_size": 15.4}, "PBEsol against HSE06": {"on_each_atom's_sign": {"agree": 3, "disagree": 0}, "on_each_pair's_order": {"agree": 2, "disagree": 0, "too_close_to_tell": 1}, "mean_difference": -0.0767, "mean_absolute_difference_as_percent_of_the_mean_size": 13.5, "mean_absolute_difference_in_changes_between_atoms_as_percent_of_their_mean_size": 15.4}}, "median minutes for one hole on 32 CPUs, with each functional starting from the last one's orbitals": {"PBEsol": 7.1, "r²SCAN": 7.2, "HSE06": 63.6}, "run_times": ["single points of the ground state in VASP, in PBEsol, then r²SCAN, then HSE06, 2 runs (245 atoms): 4,713 to 5,693 s each on 32 vCPUs (AMD EPYC, Intel Xeon).", "single points with a core hole in VASP, in PBEsol, then r²SCAN, then HSE06, 19 runs (245 atoms): 3,831 to 8,041 s each on 32 vCPUs (AMD EPYC, Intel Xeon)."]}